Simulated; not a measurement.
{"formula": "NaCr2RhO8", "space_group": "C2/m", "property": "spin–orbit splittings at the band edges", "method": {"name": "r²SCAN with spin–orbit coupling", "program": "dft", "known_error": "In our tests on 11 semiconductors with no atom heavier than tellurium, r²SCAN's split-off energies were typically 5% under the measured ones (in Carrier and Wei, arXiv:cond-mat/0403409), while its gaps are usually too narrow, and its spin splittings have had only one test against measurement (Sakano et al., arXiv:1205.3005)."}, "notes": ["The bands, and so the gap, were made self-consistent with spin–orbit coupling, with no atom moved.", "The crystal has an inversion, which with time reversal keeps every level twofold, so no band's spins are split.", "Coordinates of k are in the reciprocal axes of the conventional cell."], "caution": "The crystal's structure or ground state is in some doubt; see the notes after the results.", "values": {"r²SCAN_gap_without_the_coupling_eV": 0.93, "r²SCAN_gap_with_the_coupling_eV": 0.93, "valence_top_at": "near k = (0.4, 0.51, 0.49)", "conduction_bottom_at": "near k = (0.47, 0, 0.16)", "valence_spin_splitting_meV": 0, "valence_spin_splitting_coefficient_α_eV_Å": 0, "conduction_spin_splitting_meV": 0, "conduction_spin_splitting_coefficient_α_eV_Å": 0}, "structure": {"cell": {"a": 8.412, "b": 5.505, "c": 6.837, "beta": 90.74}, "sites": [["Na", "2a", 0, 0, 0], ["Cr", "4i", 0.3619, 0, 0.724], ["Rh", "2c", 0, 0, 0.5], ["O", "4i", 0.2302, 0, 0.5447], ["O", "4i", 0.2794, 0, 0.9312], ["O", "8j", 0.0235, 0.2484, 0.2896]], "relaxed_in": "r²SCAN", "starting_structure": "a calculated one from the Open Quantum Materials Database"}, "ground_state": {"method": "r²SCAN", "program": "dft", "energy_above_hull_meV_per_atom": 0, "magnetic_order": "none"}, "notes_on_the_results": {"notes": ["Without the coupling, neither edge is a threefold level that lies clear of the other bands, so no split-off energy is given.", "The remaining notes are on the crystal's structure and ground state.", "In our tests on compounds of Rh, Ir, Pd, Pt or Au with oxygen or a halogen, so narrow a gap in r²SCAN was typically 45 to 65% narrower than HSE06's, which may itself be too wide."]}, "run_times": {"this_property": ["r²SCAN+SOC single point with band energies (12 atoms, 96 k-points, with a search for the band edges over many further k-points): 8 s on 16 vCPUs (AMD EPYC)."]}}